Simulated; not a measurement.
{"formula": "Ra2NpS4", "space_group": "Pbam", "property": "band gap", "method": {"name": "HSE06, without phonons or spin–orbit coupling", "program": "dft", "known_error": "We have no test on such magnets, and in our tests on four magnetic dioxides of actinides HSE06 missed the measured gap by 0.3 eV on average."}, "notes": ["The least direct gap is taken within one spin.", "Spin–orbit coupling, which is left out, splits a partly filled f shell, and may change this gap markedly.", "Coordinates of k are in the reciprocal axes of the conventional cell.", "The remaining notes are on the crystal's structure and ground state.", "Nearly all the compounds of Ra from which the hull is built are copies of like elements' compounds, so a missing competing phase is likelier than usual.", "A partly filled 5f shell has several states in r²SCAN, and a calculation can end in one that is up to 0.1 eV per atom above the lowest, with another gap and another ranking of the magnetic orders.", "The ground state's moments on neptunium are the spins alone, without the orbital moments that spin–orbit coupling brings. The real moments on neptunium, and their order, may be quite different, or they may vanish.", "r²SCAN puts the filled 5f levels of neptunium too high and the empty ones too low, so the real gap may be much wider than r²SCAN's.", "r²SCAN+rVV10 can choose the wrong magnetic order, or give one to a crystal that really has none."], "caution": "Some of these results are doubtful; see the notes after them.", "values": {"band_gap_eV": 2.42, "gap_type": "indirect, but nearly direct", "valence_top_at": "zone-boundary point k = (0.5, 0.5, 0.5)", "conduction_bottom_at": "zone-boundary point k = (0, 0, 0.5)", "least_direct_gap_eV": 2.45, "least_direct_gap_at": "zone-boundary point k = (0.5, 0.5, 0.5)", "band_gap_with_spin_orbit_eV": null}, "structure": {"cell": {"a": 7.937, "b": 12.588, "c": 4.334}, "sites": [["Ra", "4g", 0.0745, 0.3216, 0], ["Np", "2b", 0, 0, 0.5], ["S", "4g", 0.2089, 0.0503, 0], ["S", "4h", 0.135, 0.8084, 0.5]], "relaxed_in": "r²SCAN+rVV10", "starting_structure": "a guess, made by putting other elements into a known structure and scaling its cell"}, "ground_state": {"method": "r²SCAN+rVV10", "program": "dft", "energy_above_hull_meV_per_atom": 48, "band_gap_eV": 1.01, "band_gap_with_spin_orbit_eV": 1.13, "magnetic_order": "ferromagnetic", "kind_of_order_is_decided_in_this_method": false}, "notes_on_the_results": {"notes": ["Both edges belong to the majority spin.", "HSE06's state is the lower of two that were found with the d or f orbitals filled differently, by 24 meV per atom.", "HSE06 with spin–orbit coupling isn't set up here for magnets. The change that the coupling makes in r²SCAN+rVV10 would leave a gap of 2.54 eV, but what it does to this partly filled shell there needn't hold in HSE06.", "The remaining notes are on the crystal's structure and ground state.", "The magnetic order is undecided, since the lowest states are too close to rank with confidence.", "The gap depends on the order: in r²SCAN+rVV10 and on the same k-points, another state, with opposed spins and no net moment, has a gap that is 0.10 eV wider."]}, "run_times": {"this_property": ["HSE06 single point with band energies, 2 runs (14 atoms, 20 k-points, bands at 7 k-points, spin-polarised): 14 to 22 min each on 32 vCPUs (Intel Xeon).", "PBEsol+U single point, 2 runs (14 atoms, 6 k-points, spin-polarised): 17 to 49 s each on 4 vCPUs (Intel Xeon).", "PBEsol+U search for the lowest filling of the orbitals (14 atoms, 6 k-points, spin-polarised, light settings): 3.8 min on 4 vCPUs (Intel Xeon).", "Together these used 20 vCPU-hours."]}}